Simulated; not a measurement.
{"formula": "RbLiBi2Mo4O16", "space_group": "C2/c", "property": "refractive index and optical absorption", "method": {"name": "r²SCAN by independent particles, moved to HSE06's gap, without excitons, local fields, phonons or spin–orbit coupling", "program": "dft", "known_error": "In our tests on 54 crystals with direct gaps over 1.2 eV, it missed the refractive index measured below the gap by 3% on average, while Abbe numbers were about a quarter too high, and absorption near the edge was often only half the measured."}, "notes": ["If p, d or f levels of Bi form a band edge, spin–orbit coupling mixes them, which can shrink the spread between polarisations.", "The onsets share the error of HSE06's gap. In our tests on 25 oxides of early transition metals to which it gave 2 to 4 eV, HSE06 missed the measured gap, mostly an edge of absorption, by 0.4 eV on average, and was usually too wide.", "Coordinates of k are in the reciprocal axes of the conventional cell.", "The remaining notes are on the crystal's structure and ground state.", "With spin–orbit coupling a gap in r²SCAN is usually too narrow, so it needn't be nearer the real one than the gap without."], "caution": "Some of these results are doubtful; see the notes after them.", "values": {"refractive_index_at_long_wavelengths": 2.2, "electronic_permittivity": 4.82, "refractive_index_at_589_nm": 2.28, "refractive_index_at_589_nm_by_polarisation": {"along b": 2.25, "at 18° from c": 2.26, "at 21° from a": 2.32}, "birefringence_at_long_wavelengths": 0.059, "birefringence_at_589_nm": 0.074, "abbe_number": 20, "onset_of_direct_absorption_at_1_per_μm_eV": 3.97, "onset_above_band_gap_eV": 0.01, "onset_of_direct_absorption_at_10_per_μm_eV": 4.0, "direct_absorption_at_589_nm_per_μm": 0, "efficiency_of_an_ideal_solar_cell_0.5_μm_thick_by_direct_absorption_percent": 0.0}, "structure": {"cell": {"a": 5.302, "b": 12.994, "c": 19.631, "beta": 93.2}, "sites": [["Rb", "4e", 0, 0.0327, 0.25], ["Li", "4e", 0, 0.315, 0.25], ["Bi", "8f", 0.0026, 0.1468, 0.0374], ["Mo", "8f", 0.0114, 0.255, 0.6496], ["Mo", "8f", 0.0227, 0.4384, 0.0927], ["O", "8f", 0.1006, 0.4075, 0.33], ["O", "8f", 0.1244, 0.1391, 0.8294], ["O", "8f", 0.1526, 0.3325, 0.0441], ["O", "8f", 0.1758, 0.2424, 0.5706], ["O", "8f", 0.2287, 0.2891, 0.7153], ["O", "8f", 0.2339, 0.4563, 0.6038], ["O", "8f", 0.2453, 0.4822, 0.4601], ["O", "8f", 0.2441, 0.3459, 0.8654]], "relaxed_in": "r²SCAN", "starting_structure": "a measured one from the Crystallography Open Database"}, "ground_state": {"method": "r²SCAN", "program": "dft", "energy_above_hull_meV_per_atom": 0, "magnetic_order": "none"}, "notes_on_the_results": {"notes": ["Every transition is moved up by 0.79 eV, which makes the least direct gap 3.97 eV, as in HSE06. That is also its band gap, to within 0.02 eV.", "The transition across r²SCAN's least direct gap, at a point near k = (0.41, 0.04, 0.15), is allowed: its Kane energy 2|p|²/m is 1.48 eV, as a mean over polarisations. Several states lie at each end, and the Kane energy is summed over those at one end.", "Some polarisation reaches 1 per μm at 3.97 eV, and at 4.35 eV all of them do, a spread of 0.37 eV. The first polarisation lies nearly perpendicular to the bc plane and the last at 10° from c, 84° apart.", "Up to 11 eV, the mean ε₂, smoothed by 0.1 eV, has peaks of 1.5 at 4.1 eV, 6.5 at 5.7 eV and 7.0 at 8.6 eV.", "Spin–orbit coupling, which is left out, narrows the least direct gap by 0.30 eV, and may move the onsets by as much.", "The remaining notes are on the crystal's structure and ground state.", "The ground state's band edges weren't searched for again with spin–orbit coupling, so its gap with that may be too wide.", "Without spin–orbit coupling, a wide gap in r²SCAN of an oxide of Bi is typically within about 10% of the measured edge of absorption."]}, "run_times": {"this_property": ["HSE06 single point with band energies (48 atoms, 12 k-points, bands at 6 k-points): 46 s on 32 vCPUs (AMD EPYC).", "r²SCAN single point with independent-particle optics (48 atoms, 40 k-points, 20-point k-mesh for the optics, 378 bands, k·p interpolation between the k-points): 69 s on 16 vCPUs (AMD EPYC).", "r²SCAN single point with independent-particle optics (48 atoms, 40 k-points, 1 k-point for the optics, 115 empty bands): 42 s on 16 vCPUs (AMD EPYC).", "Together these used 54 vCPU-minutes."]}}